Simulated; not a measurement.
{"formula": "AuPO4", "space_group": "C2/c", "property": "shifts of the vibrations at Γ with pressure", "method": {"name": "harmonic modes at Γ, from force constants by perturbation theory in r²SCAN, in cells with 2% less and more volume, with the shape and atoms relaxed", "program": "The DFT code, with our own scripts for the modes and their slopes", "known_error": "In our tests on 14 insulators without moments, half of 62 measured slopes, all under 10 cm⁻¹ per GPa, were met within 0.4, and nine in ten within 1.1."}, "notes": ["A Grüneisen parameter is −d ln ν/d ln V, and a slope is that times the frequency over the bulk modulus, both at zero pressure and 0 K.", "In our tests, two codes' Grüneisen parameters differed by up to 0.15 for lines above 170 cm⁻¹, and mostly by up to 0.4 for those from 90 to 150, and none under 90 was compared. For a line near 90 cm⁻¹ that pressure softens fast, they were −5.9 and −4.4.", "Polar modes are taken at their transverse frequencies.", "The cell's angles change too, so the axes' changes needn't add up to the volume's.", "The values leave out spin–orbit coupling.", "The remaining notes are on the crystal's structure and ground state.", "In our tests on compounds of Rh, Ir, Pd, Pt or Au with oxygen or a halogen, the gap in r²SCAN was typically 30 to 50% narrower than HSE06's, which may itself be too wide."], "structure": {"cell": {"a": 7.73, "b": 5.743, "c": 7.73, "beta": 97.72}, "sites": [["Au", "4c", 0.25, 0.25, 0], ["P", "4e", 0, 0.0757, 0.25], ["O", "8f", 0.0205, 0.2267, 0.0882], ["O", "8f", 0.1693, 0.069, 0.7858]], "relaxed_in": "r²SCAN", "starting_structure": "a calculated one from the Materials Project"}, "values": {"highest_mode_slope_cm-1_per_GPa": 3.2, "highest_mode_gruneisen_parameter": 0.07, "least_gruneisen_parameter_of_modes_from_50_cm-1": -0.8, "modes": [{"frequency_cm-1": 98, "symmetry": "Bu", "allowed_in": "infrared", "gruneisen_parameter": 0.0, "slope_cm-1_per_GPa": 0.1, "kinetic_energy_and_motion": "Au 86%"}, {"frequency_cm-1": 113, "symmetry": "Au", "allowed_in": "infrared", "gruneisen_parameter": 0.7, "slope_cm-1_per_GPa": 3.2, "kinetic_energy_and_motion": "Au 81%, O 15%"}, {"frequency_cm-1": 126, "symmetry": "Bg", "allowed_in": "Raman", "gruneisen_parameter": 1.3, "slope_cm-1_per_GPa": 6.6, "kinetic_energy_and_motion": "O 88%"}, {"frequency_cm-1": 143, "symmetry": "Au", "allowed_in": "infrared", "gruneisen_parameter": 0.5, "slope_cm-1_per_GPa": 2.9, "kinetic_energy_and_motion": "Au 87%"}, {"frequency_cm-1": 160, "symmetry": "Ag", "allowed_in": "Raman", "gruneisen_parameter": -0.8, "slope_cm-1_per_GPa": -5.0, "kinetic_energy_and_motion": "O 73%, P 27%; shifts PO₄ groups"}, {"frequency_cm-1": 199, "symmetry": "Bg", "allowed_in": "Raman", "gruneisen_parameter": 0.77, "slope_cm-1_per_GPa": 6.2, "kinetic_energy_and_motion": "O 95%; turns PO₄ groups"}, {"frequency_cm-1": 216, "symmetry": "Bu", "allowed_in": "infrared", "gruneisen_parameter": 0.52, "slope_cm-1_per_GPa": 4.6, "kinetic_energy_and_motion": "O 86%; turns PO₄ groups"}, {"frequency_cm-1": 241, "symmetry": "Bu", "allowed_in": "infrared", "gruneisen_parameter": 0.3, "slope_cm-1_per_GPa": 2.9, "kinetic_energy_and_motion": "O 89%; turns PO₄ groups"}, {"frequency_cm-1": 256, "symmetry": "Au", "allowed_in": "infrared", "gruneisen_parameter": -0.37, "slope_cm-1_per_GPa": -3.9, "kinetic_energy_and_motion": "O 52%, Au 39%"}, {"frequency_cm-1": 297, "symmetry": "Bg", "allowed_in": "Raman", "gruneisen_parameter": 0.38, "slope_cm-1_per_GPa": 4.6, "kinetic_energy_and_motion": "O 61%, P 39%; shifts PO₄ groups"}, {"frequency_cm-1": 315, "symmetry": "Ag", "allowed_in": "Raman", "gruneisen_parameter": -0.11, "slope_cm-1_per_GPa": -1.4, "kinetic_energy_and_motion": "O 100%; bends PO₄ groups"}, {"frequency_cm-1": 337, "symmetry": "Au", "allowed_in": "infrared", "gruneisen_parameter": -0.15, "slope_cm-1_per_GPa": -2.1, "kinetic_energy_and_motion": "O 98%; bends PO₄ groups"}, {"frequency_cm-1": 350, "symmetry": "Bg", "allowed_in": "Raman", "gruneisen_parameter": 0.38, "slope_cm-1_per_GPa": 5.4, "kinetic_energy_and_motion": "O 75%, P 25%"}, {"frequency_cm-1": 351, "symmetry": "Bu", "allowed_in": "infrared", "gruneisen_parameter": 0.35, "slope_cm-1_per_GPa": 4.9, "kinetic_energy_and_motion": "O 41%, P 33%, Au 26%"}, {"frequency_cm-1": 388, "symmetry": "Bu", "allowed_in": "infrared", "gruneisen_parameter": 0.24, "slope_cm-1_per_GPa": 3.7, "kinetic_energy_and_motion": "O 48%, P 29%, Au 23%"}, {"frequency_cm-1": 396, "symmetry": "Ag", "allowed_in": "Raman", "gruneisen_parameter": 0.72, "slope_cm-1_per_GPa": 11.4, "kinetic_energy_and_motion": "O 87%; turns PO₄ groups"}, {"frequency_cm-1": 423, "symmetry": "Au", "allowed_in": "infrared", "gruneisen_parameter": 0.4, "slope_cm-1_per_GPa": 6.8, "kinetic_energy_and_motion": "O 71%, P 22%"}, {"frequency_cm-1": 485, "symmetry": "Ag", "allowed_in": "Raman", "gruneisen_parameter": -0.03, "slope_cm-1_per_GPa": -0.6, "kinetic_energy_and_motion": "O 89%; bends PO₄ groups"}, {"frequency_cm-1": 528, "symmetry": "Au", "allowed_in": "infrared", "gruneisen_parameter": 0.09, "slope_cm-1_per_GPa": 1.8, "kinetic_energy_and_motion": "O 85%"}, {"frequency_cm-1": 593, "symmetry": "Ag", "allowed_in": "Raman", "gruneisen_parameter": 0.35, "slope_cm-1_per_GPa": 8.4, "kinetic_energy_and_motion": "O 84%, P 16%; bends PO₄ groups"}, {"frequency_cm-1": 606, "symmetry": "Bg", "allowed_in": "Raman", "gruneisen_parameter": 0.2, "slope_cm-1_per_GPa": 4.9, "kinetic_energy_and_motion": "O 82%, P 18%; bends PO₄ groups"}, {"frequency_cm-1": 616, "symmetry": "Bu", "allowed_in": "infrared", "gruneisen_parameter": 0.19, "slope_cm-1_per_GPa": 4.8, "kinetic_energy_and_motion": "O 78%, P 18%; bends PO₄ groups"}, {"frequency_cm-1": 627, "symmetry": "Bg", "allowed_in": "Raman", "gruneisen_parameter": 0.18, "slope_cm-1_per_GPa": 4.5, "kinetic_energy_and_motion": "O 77%, P 23%; bends PO₄ groups"}, {"frequency_cm-1": 645, "symmetry": "Au", "allowed_in": "infrared", "gruneisen_parameter": 0.24, "slope_cm-1_per_GPa": 6.2, "kinetic_energy_and_motion": "O 82%; bends PO₄ groups"}, {"frequency_cm-1": 671, "symmetry": "Bu", "allowed_in": "infrared", "gruneisen_parameter": 0.12, "slope_cm-1_per_GPa": 3.4, "kinetic_energy_and_motion": "O 74%, P 21%; bends PO₄ groups"}, {"frequency_cm-1": 945, "symmetry": "Au", "allowed_in": "infrared", "gruneisen_parameter": 0.04, "slope_cm-1_per_GPa": 1.4, "kinetic_energy_and_motion": "O 69%, P 31%; stretches P–O antisymmetrically"}, {"frequency_cm-1": 956, "symmetry": "Ag", "allowed_in": "Raman", "gruneisen_parameter": -0.04, "slope_cm-1_per_GPa": -1.4, "kinetic_energy_and_motion": "O 99%; stretches P–O symmetrically"}, {"frequency_cm-1": 961, "symmetry": "Bu", "allowed_in": "infrared", "gruneisen_parameter": 0.09, "slope_cm-1_per_GPa": 3.4, "kinetic_energy_and_motion": "O 63%, P 37%; stretches P–O antisymmetrically"}, {"frequency_cm-1": 965, "symmetry": "Au", "allowed_in": "infrared", "gruneisen_parameter": 0.09, "slope_cm-1_per_GPa": 3.4, "kinetic_energy_and_motion": "O 94%; stretches P–O"}, {"frequency_cm-1": 998, "symmetry": "Bu", "allowed_in": "infrared", "gruneisen_parameter": 0.16, "slope_cm-1_per_GPa": 6.4, "kinetic_energy_and_motion": "O 64%, P 35%; stretches P–O antisymmetrically"}, {"frequency_cm-1": 1006, "symmetry": "Ag", "allowed_in": "Raman", "gruneisen_parameter": 0.12, "slope_cm-1_per_GPa": 4.8, "kinetic_energy_and_motion": "O 69%, P 31%; stretches P–O antisymmetrically"}, {"frequency_cm-1": 1053, "symmetry": "Bg", "allowed_in": "Raman", "gruneisen_parameter": 0.1, "slope_cm-1_per_GPa": 4.3, "kinetic_energy_and_motion": "O 61%, P 39%; stretches P–O antisymmetrically"}, {"frequency_cm-1": 1094, "symmetry": "Bg", "allowed_in": "Raman", "gruneisen_parameter": 0.07, "slope_cm-1_per_GPa": 3.2, "kinetic_energy_and_motion": "O 62%, P 38%; stretches P–O antisymmetrically"}], "bulk_modulus_GPa": 25, "percent_change_of_axes_for_1_percent_of_volume": {"a": -0.17, "b": 1.32, "c": -0.09}}, "ground_state": {"method": "r²SCAN", "program": "dft", "energy_above_hull_meV_per_atom": 0, "magnetic_order": "none"}, "notes_on_the_results": {"notes": ["A separate calculation of its harmonic spectrum, by frozen waves, found no imaginary mode at its own wavevectors."]}, "run_times": {"this_property": ["r²SCAN relaxation in a fixed cell, 9 runs (12 atoms, 240 k-points): from 8 s (1 step) to 16 s (4 steps) on 16 vCPUs (AMD EPYC), summing to 1.8 min.", "r²SCAN DFPT Γ-point phonons with their ground state, 3 runs (12 atoms, 96 k-points): 18 to 29 s each on 16 vCPUs (AMD EPYC), summing to 71 s.", "Together these used 47 vCPU-minutes."]}}